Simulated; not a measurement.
{"formula": "GdAgP4O12", "space_group": "P2_1/c", "property": "electric field gradients and quadrupole couplings", "method": {"name": "r²SCAN", "program": "dft", "known_error": "In our tests on 74 crystals, none a known magnet or with a U, 83 quadrupole couplings lay typically 10% from the measured ones, but small ones can be far off, and in four salts with nearly degenerate d orbitals Fe's Mössbauer splittings were mostly 1.6 to 3 times too large."}, "notes": ["The gradients are for atoms at rest. Vzz is the tensor's principal value of largest size. A coupling is the size of eQVzz/h, for the isotope's tabulated quadrupole moment Q (Stone, IAEA, INDC(NDS)-0833, 2021). A site's number counts its element's sites in the structure's order.", "Spin–orbit coupling is left out, which can move the gradients at and beside Gd. In our tests it moved some heavy elements' by next to nothing, and Bi's in Bi₂Se₃ by over half.", "The gradient at Gd is less sure than the known error says: in our tests on three metals, Gd's was 0.4 to 1.6 times the measured one.", "The gradients are those of the magnetic state, whose order, uneven filling of the orbitals or slight distortion can give a site a gradient or an asymmetry that the structure's symmetry forbids. Where it makes a site's atoms differ, the largest is given. An NQR line leaves out the hyperfine field of that order, which would split it.", "The remaining notes are on the crystal's structure and ground state.", "The gap in r²SCAN is typically 20 to 30% too narrow, by our tests.", "r²SCAN can choose the wrong magnetic order, or give one to a crystal that really has none."], "caution": "The crystal's structure or ground state is in some doubt; see the notes after the results.", "structure": {"cell": {"a": 7.245, "b": 13.103, "c": 12.149, "beta": 126.02}, "sites": [["Ag", "4e", 0.0646, 0.2249, 0.0655], ["Gd", "4e", 0.4646, 0.2175, 0.9772], ["P", "4e", 0.0066, 0.6008, 0.2532], ["P", "4e", 0.1119, 0.6146, 0.7373], ["P", "4e", 0.345, 0.6275, 0.1964], ["P", "4e", 0.4377, 0.0902, 0.702], ["O", "4e", 0.0773, 0.5136, 0.7948], ["O", "4e", 0.096, 0.6237, 0.1631], ["O", "4e", 0.1015, 0.1448, 0.896], ["O", "4e", 0.1937, 0.6066, 0.4021], ["O", "4e", 0.2005, 0.1657, 0.3], ["O", "4e", 0.2178, 0.6903, 0.8496], ["O", "4e", 0.2899, 0.5802, 0.707], ["O", "4e", 0.3334, 0.7106, 0.1086], ["O", "4e", 0.3527, 0.1615, 0.5856], ["O", "4e", 0.3579, 0.5216, 0.1363], ["O", "4e", 0.3718, 0.1091, 0.7955], ["O", "4e", 0.4785, 0.1319, 0.1539]], "relaxed_in": "r²SCAN", "starting_structure": "a calculated one from the Materials Project"}, "values": {"sites": {"Ag": {"Vzz_1e21_V_per_m2": 4.45, "asymmetry": 0.6}, "Gd": {"Vzz_1e21_V_per_m2": 10.5, "asymmetry": 0.68, "isotope": "155Gd", "quadrupole_coupling_size_MHz": 323, "highest_NQR_line_MHz": 173}, "P1": {"Vzz_1e21_V_per_m2": -6.91, "asymmetry": 0.49}, "P2": {"Vzz_1e21_V_per_m2": -6.83, "asymmetry": 0.71}, "P3": {"Vzz_1e21_V_per_m2": -7.12, "asymmetry": 0.62}, "P4": {"Vzz_1e21_V_per_m2": -6.99, "asymmetry": 0.59}, "O1": {"Vzz_1e21_V_per_m2": 14.0, "asymmetry": 0.36, "Vzz_axis": "at 21° to its shortest bond (to P)", "isotope": "17O", "quadrupole_coupling_size_MHz": 8.69, "highest_NQR_line_MHz": 2.55}, "O2": {"Vzz_1e21_V_per_m2": 13.6, "asymmetry": 0.34, "Vzz_axis": "at 23° to its shortest bond (to P)", "isotope": "17O", "quadrupole_coupling_size_MHz": 8.42, "highest_NQR_line_MHz": 2.47}, "O3": {"Vzz_1e21_V_per_m2": 8.49, "asymmetry": 0.34, "Vzz_axis": "towards a neighbouring P", "isotope": "17O", "quadrupole_coupling_size_MHz": 5.26, "highest_NQR_line_MHz": 1.54}, "O4": {"Vzz_1e21_V_per_m2": 8.42, "asymmetry": 0.23, "Vzz_axis": "towards a neighbouring P", "isotope": "17O", "quadrupole_coupling_size_MHz": 5.21, "highest_NQR_line_MHz": 1.55}, "O5": {"Vzz_1e21_V_per_m2": 8.67, "asymmetry": 0.28, "Vzz_axis": "towards a neighbouring P", "isotope": "17O", "quadrupole_coupling_size_MHz": 5.37, "highest_NQR_line_MHz": 1.59}, "O6": {"Vzz_1e21_V_per_m2": 8.52, "asymmetry": 0.15, "Vzz_axis": "towards a neighbouring P", "isotope": "17O", "quadrupole_coupling_size_MHz": 5.27, "highest_NQR_line_MHz": 1.58}, "O7": {"Vzz_1e21_V_per_m2": 13.4, "asymmetry": 0.39, "Vzz_axis": "at 24° to its shortest bond (to P)", "isotope": "17O", "quadrupole_coupling_size_MHz": 8.26, "highest_NQR_line_MHz": 2.41}, "O8": {"Vzz_1e21_V_per_m2": 8.69, "asymmetry": 0.3, "Vzz_axis": "towards a neighbouring P", "isotope": "17O", "quadrupole_coupling_size_MHz": 5.38, "highest_NQR_line_MHz": 1.59}, "O9": {"Vzz_1e21_V_per_m2": 8.72, "asymmetry": 0.33, "Vzz_axis": "towards a neighbouring P", "isotope": "17O", "quadrupole_coupling_size_MHz": 5.4, "highest_NQR_line_MHz": 1.59}, "O10": {"Vzz_1e21_V_per_m2": 13.5, "asymmetry": 0.34, "Vzz_axis": "at 24° to its shortest bond (to P)", "isotope": "17O", "quadrupole_coupling_size_MHz": 8.38, "highest_NQR_line_MHz": 2.46}, "O11": {"Vzz_1e21_V_per_m2": 8.64, "asymmetry": 0.03, "Vzz_axis": "towards a neighbouring P", "isotope": "17O", "quadrupole_coupling_size_MHz": 5.35, "highest_NQR_line_MHz": 1.6}, "O12": {"Vzz_1e21_V_per_m2": 8.04, "asymmetry": 0.24, "Vzz_axis": "towards a neighbouring P", "isotope": "17O", "quadrupole_coupling_size_MHz": 4.97, "highest_NQR_line_MHz": 1.48}}}, "ground_state": {"method": "r²SCAN", "program": "dft", "energy_above_hull_meV_per_atom": 0, "magnetic_order": "ferromagnetic", "kind_of_order_is_decided_in_this_method": false}, "notes_on_the_results": {"notes": ["By Löwdin's projections, O1's p orbital along the axis of Vzz holds 1.48 electrons, and the two across it 1.81 each on average; O10's p orbital along the axis of Vzz holds 1.47 electrons, and the two across it 1.81 each on average; O2's p orbital along the axis of Vzz holds 1.48 electrons, and the two across it 1.81 each on average. These counts move charge from anions to cations, so they compare only between sites with like neighbours, and to about 0.03 electron. In our tests such counts followed large changes of a gradient, but not always those of about 10%.", "The remaining notes are on the crystal's structure and ground state.", "The magnetic order is undecided, since the lowest states are too close to rank with confidence."]}, "run_times": {"this_property": ["r²SCAN single point with electric field gradients (72 atoms, 54 k-points, spin-polarised): 4.5 min on 16 vCPUs (AMD EPYC).", "r²SCAN single point (72 atoms, 54 k-points, spin-polarised): 4.8 min on 16 vCPUs (AMD EPYC).", "Together these used 2.5 vCPU-hours."]}}